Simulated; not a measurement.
{"formula": "Sc6Sn2C", "space_group": "Fm-3m", "property": "magnetic moments under pressure", "method": {"name": "r²SCAN, from cells of slightly less and more volume with the shape and atoms relaxed, at 0 K", "program": "dft", "known_error": "In our tests of r²SCAN on three strongly magnetic metals, the net moment's fall with pressure was within 12% of the measured one in two of them, but three times too small in YFe₂, and in 29 crystals whose d ln m/d ln V was 1 or more, another meta-GGA found no magnetic order in half, and typically differed by a factor of two in the rest."}, "notes": ["The values leave out spin–orbit coupling."], "caution": "The crystal's structure or ground state is in some doubt; see the notes after the results.", "structure": {"cell": {"a": 9.057}, "sites": [["Sc", "24e", 0.2469, 0, 0], ["Sn", "8c", 0.25, 0.25, 0.25], ["C", "4a", 0, 0, 0]], "relaxed_in": "r²SCAN", "starting_structure": "a calculated one from the Alexandria database"}, "values": {"log_moment_slope_with_log_volume": 1.55, "hydrostatic_bulk_modulus_GPa": 81.4}, "ground_state": {"method": "r²SCAN", "program": "dft", "energy_above_hull_meV_per_atom": 39, "magnetic_order": "ferromagnetic"}, "notes_on_the_results": {"notes": ["With 2% less and more volume (steps of 0.02 in ln V), and the shape and atoms relaxed, in the same magnetic order, the pressure changes by +1.69 and −1.56 GPa, which is a bulk modulus of 81.4 GPa.", "The integral of the spin density's size, which is 0.36 μB per atom, changes by −3.38% when squeezed and by +2.84% when stretched, so d ln m/d ln V is 1.55. The net moment changes by −0.088 and +0.072 μB per formula unit.", "The remaining notes are on the crystal's structure and ground state.", "DFT often gives a metal weak moments that the real one lacks, so this one's may not be real."]}, "run_times": {"this_property": ["r²SCAN relaxation in a fixed cell, 3 runs (9 atoms, 8×8×8 k-mesh, spin-polarised): from 14 s to 17 s (both of those: 3 steps) on 16 vCPUs (Intel Xeon), summing to 47 s."]}}